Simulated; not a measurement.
{"formula": "ScTiCu4ZnAl", "space_group": "P4/mmm", "property": "orbital make-up of the electronic states", "method": {"name": "r²SCAN, with Löwdin's projections of the states", "program": "our DFT code", "known_error": "In our tests on 61 crystals, our DFT code and VASP agreed within 0.05 eV on a centre and 1 point on a share nine times in ten, but another choice of orbitals often changes a share by 10 to 60% of itself, and typically moves a centre by 0.1 eV, or by 0.3 for an early metal's d and 0.7 for a metal's p."}, "notes": ["Our DFT code projects the states on free atoms' orbitals, made orthogonal by Löwdin's method, and our own script averages over energy, so counts and shares are approximate.", "A shell's centre is the mean energy of the middle 80% of its filled states, over all its element's atoms, and its marks are the means around their 10% and 90% points. Its count includes its share of the bonds, so a formally empty shell has one too.", "In our tests against measurement (in arXiv:1505.05245 and arXiv:2007.11150), r²SCAN put the d states of Zn and Cd 1.6 to 3.2 eV too high.", "Energies are from the Fermi level, and states are counted down to −12 eV, or −17 for Sc 3d, Ti 3d, Zn 3d and Al 3p. A shell may have gaps between its marks, so its centre is a mean and needn't be a level. Weight in a distant band can pull a mark far out, and the centre too.", "Densities of states are of both spins, and are converged to about 5%, except beside narrow peaks and in dips. Those at the Fermi level are averaged over about 0.1 eV, so beside a steep edge they take in its tail.", "The rest of the states lies in shells that aren't named, such as most elements' outer s, or in no orbital, as between the atoms. Most metals' empty p shells aren't projected on, so their neighbours' counts and shares take in part of that weight.", "The d shell of Sc is wide enough to take in part of the neighbours' states, so its weight in the filled states and at the Fermi level can be too high."], "values": {"filled_shells": {"Sc 3d": {"electrons_per_atom": 2.2, "centre_eV": -2.17, "lower_mark_eV": -5.4, "upper_mark_eV": -0.3}, "Ti 3d": {"electrons_per_atom": 3.1, "centre_eV": -2.03, "lower_mark_eV": -4.9, "upper_mark_eV": -0.3}, "Cu 3d": {"electrons_per_atom": 9.7, "centre_eV": -3.55, "lower_mark_eV": -4.4, "upper_mark_eV": -2.7}, "Zn 3d": {"electrons_per_atom": 10.0, "centre_eV": -7.21, "lower_mark_eV": -7.3, "upper_mark_eV": -7.0}, "Al 3p": {"electrons_per_atom": 3.0, "centre_eV": -3.37, "lower_mark_eV": -6.3, "upper_mark_eV": -0.7}}, "states_at_the_fermi_level_per_eV_per_atom": 0.35, "mean_states_per_eV_per_atom_in_ranges_from_the_fermi_level": {"−1.5 to 0 eV": 0.51, "−0.3 to 0 eV": 0.41, "0 to 0.3 eV": 0.3, "0 to 1.5 eV": 0.49}, "shares_at_the_fermi_level_percent": {"Sc 3d": 30, "Ti 3d": 29, "Cu 3d": 13, "Al 3p": 7, "Zn 3d": 1, "the rest": 21}, "states_at_the_fermi_level_per_eV_per_atom_of_its_element": {"Sc 3d": 0.83, "Ti 3d": 0.8, "Cu 3d": 0.087, "Zn 3d": 0.015, "Al 3p": 0.2}}, "structure": {"cell": {"a": 4.251, "c": 6.124}, "sites": [["Sc", "1a", 0, 0, 0], ["Ti", "1d", 0.5, 0.5, 0.5], ["Cu", "4i", 0, 0.5, 0.2652], ["Zn", "1c", 0.5, 0.5, 0], ["Al", "1b", 0, 0, 0.5]], "relaxed_in": "r²SCAN", "starting_structure": "a calculated one from the Open Quantum Materials Database"}, "ground_state": {"method": "r²SCAN", "program": "our DFT code", "energy_above_hull_meV_per_atom": 2, "magnetic_order": "none"}, "notes_on_the_results": {"notes": ["Within 1.5 eV of the Fermi level the density of states, per eV and atom and averaged over about 0.1 eV, is highest (0.98) at +1.30 eV. Within 1.5 eV of the Fermi level it is lowest (0.29) at +0.35 eV."]}, "run_times": {"this_property": ["Our DFT code, r²SCAN single point with density of states (8 atoms, 384 k-points, 2,816-point k-mesh for the density of states): 15 s on 16 vCPUs (AMD EPYC)."]}}